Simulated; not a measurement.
{"material": "ZnO with Be on 8.33% of the cation sites, as a (0001) film at +1% biaxial strain", "series": ["ZnO with 4 Be on cation sites, in a cell of 48 formula units, as a film: the strain changes", "ZnO with 4 X on cation sites, in a cell of 48 formula units, as a film at +1% strain: the element X changes", "ZnO with n Be on cation sites, in a cell of 48 formula units, as a film at +1% strain: the number n changes"], "method": "Plane-wave PAW DFT in our DFT code, with static nuclei, in a neutral periodic cell of 48 formula units, Zn44Be4O48. Structures were searched with the learned potential PET-MAD, which also proposed the steps, and relaxed on r²SCAN+rVV10's forces at the k-point (¼, ¼, ¼). Values in r²SCAN, PBEsol and LDA are each relaxed again in that functional, on its own lattice, and HSE06's are single points on the r²SCAN+rVV10 structures. Energies, gaps and charges are taken on four k-points that include Γ, after a search for lower electronic states, which also tries spin in the main method, and in the others if the gap is narrow. A gap is between the last filled and the first empty level there, a defect's included. The smooth cutoff is centred at 570 eV, or 510 eV in HSE06. The film is a bulk cell with no surfaces, whose plane is held at this strain from the same composition's stress-free wurtzite phase (positive is tensile). Its height is free. The cations are in one fixed quasi-random arrangement. Coordinations are Hoppe's effective ones, with their weighted bond lengths. The layered structure is the wurtzite's own cell, relaxed with each column's mean buckling held at zero, so it needn't be a minimum. Two cells' levels are lined up by the mean electrostatic potential at their O atoms. There is no vibrational, surface or interface energy.", "known_errors": ["The checks against measurements give mean differences, for r²SCAN+rVV10 unless another method is named. Our marks were set beforehand. A value's is in brackets, and changes between compositions or stresses have to be within 50% of their size, with 80% going the right way.", "The lattice constant a, against AlScN and GaScN films: 0.8% off on 13 values (mark 1%); the changes are 31% off; 9 of 9 go the right way. This met our marks.", "The ratio c/a, against AlScN, AlBN, GaScN and ZnMgO films: 0.9% off on 20 values (mark 1.5%); the changes are 33% off; 12 of 12 go the right way. This met our marks.", "The HSE06 gap, against AlScN, AlBN, AlYN and ZnMgO films: 12% off on 13 values (mark 10%); the changes are 39% off; 7 of 8 go the right way. This missed our marks.", "The dopant's share past which rock salt is lower than wurtzite, against where it first appears in films: 33% off on 4 values (mark 25%). This missed our marks. It's 49% against 35 to 40% in AlScN, 37% against 58% in ZnMgO, and 19% against 30% in AlCrN.", "Other dopants weren't checked, nor the effects of vacancies or strain.", "VASP's r²SCAN+rVV10 differs by 1% on 7 energies (of 339 meV per formula unit on average).", "In undoped crystals, on 33 energies (of 350 meV per formula unit on average), the differences from the RPA are 3% for r²SCAN+rVV10, 5% for r²SCAN, 9% for PBEsol, 6% for LDA and 4% for HSE06.", "A doped cell's stress-free phases are searched twice, the second time harder. So a lower form may remain.", "Another quasi-random arrangement of the dopants changed 36 energies between phases by 5% on average, and 27 meV per formula unit at most."], "energy_over_the_wurtzite_phase_meV_per_formula_unit": {"layered hexagonal (held flat)": {"r²SCAN+rVV10": 202.1, "r²SCAN": 199.4, "PBEsol": 201.5, "LDA": 219.7, "HSE06": 224.9, "methods_agree_on_the_sign": "yes"}}, "lowest_of_these": {"r²SCAN+rVV10": "wurtzite", "r²SCAN": "wurtzite", "PBEsol": "wurtzite", "LDA": "wurtzite", "HSE06": "wurtzite"}, "changes": {"from": "ZnO with Be on 8.33% of the cation sites, as a (0001) film at 0% biaxial strain", "the layered hexagonal (held flat) phase's energy over the wurtzite phase's, in meV per formula unit": {"r²SCAN+rVV10": -44.0, "r²SCAN": -40.2, "PBEsol": -38.7, "LDA": -44.0, "HSE06": -39.3, "methods_agree_on_the_sign": "yes"}, "the wurtzite phase's gap, in eV": {"r²SCAN+rVV10": 0.0, "r²SCAN": 0.01, "PBEsol": 0.01, "LDA": 0.01, "HSE06": 0.0, "methods_agree_on_the_sign": "too close to tell"}, "the wurtzite phase's last filled and first empty levels, in eV": {"HSE06": [-0.05, -0.04]}}, "phases": {"wurtzite": {"search": "PET-MAD relaxed 17 starts, of which 17 kept this phase, and r²SCAN+rVV10 refined 1.", "r²SCAN+rVV10": {"a_A": 3.21, "c_A": 5.071, "c_over_a": 1.58, "mean_u": 0.3847, "least_and_most_buckling_of_a_column_A": [0.55, 0.73], "volume_per_cation_site_A3": 22.63, "by_element": {"Zn": {"coordination": 4.0, "bond_A": 1.971, "bader_charge_e": 1.29}, "Be": {"coordination": 4.0, "bond_A": 1.696, "bader_charge_e": 1.77}, "O": {"coordination": 3.8, "bond_A": 1.928, "bader_charge_e": -1.33}}, "mean_stress_in_the_plane_GPa": 2.3}, "r²SCAN": {"a_A": 3.22, "c_A": 5.086}, "PBEsol": {"a_A": 3.214, "c_A": 5.089}, "LDA": {"a_A": 3.173, "c_A": 5.031}, "gap_eV": {"r²SCAN+rVV10": 1.47, "r²SCAN": 1.52, "PBEsol": 0.98, "LDA": 1.08, "HSE06": 2.81}}, "layered hexagonal (held flat)": {"r²SCAN+rVV10": {"a_A": 3.21, "c_A": 4.816, "c_over_a": 1.5, "mean_u": 0.5, "least_and_most_buckling_of_a_column_A": [0.0, 0.0], "volume_per_cation_site_A3": 21.49, "by_element": {"Zn": {"coordination": 3.4, "bond_A": 1.909, "bader_charge_e": 1.31}, "Be": {"coordination": 3.0, "bond_A": 1.559, "bader_charge_e": 1.76}, "O": {"coordination": 3.0, "bond_A": 1.836, "bader_charge_e": -1.34}}, "mean_stress_in_the_plane_GPa": -13.4}, "r²SCAN": {"a_A": 3.22, "c_A": 4.868}, "PBEsol": {"a_A": 3.214, "c_A": 4.876}, "LDA": {"a_A": 3.173, "c_A": 4.795}, "gap_eV": {"r²SCAN+rVV10": 1.6, "r²SCAN": 1.63, "PBEsol": 1.12, "LDA": 1.25, "HSE06": 3.02}, "last_filled_and_first_empty_levels'_shifts_from_the_wurtzite_phase_eV": {"HSE06": [0.16, 0.37]}}}, "r²SCAN+rVV10_structure_of_the_wurtzite_phase": {"cell_A": [[9.63, 0.0, 0.0], [0.0, 11.12, 0.0], [0.0, 0.0, 10.142]], "fractional_positions": {"Zn": "0.0007 0.9969 0.0006; 0.1687 0.2508 0.0016; 0.9984 0.1665 0.2478; 0.1731 0.4181 0.2589; 0.0065 0.9990 0.4993; 0.1749 0.2478 0.4974; 0.0001 0.1658 0.7511; 0.1759 0.4178 0.7407; 0.0013 0.4988 0.0002; 0.1702 0.7506 0.0015; 0.9957 0.6684 0.2484; 0.1719 0.9183 0.2590; 0.0089 0.5012 0.4997; 0.1767 0.7486 0.4996; 0.9994 0.6683 0.7523; 0.1735 0.9170 0.7429; 0.3343 0.0008 0.9983; 0.4977 0.2583 0.9932; 0.3392 0.1636 0.2555; 0.5002 0.4249 0.2542; 0.4918 0.2546 0.5040; 0.3381 0.1680 0.7431; 0.3354 0.4985 0.9910; 0.5009 0.7490 0.0087; 0.3388 0.6609 0.2571; 0.4998 0.9117 0.2566; 0.4962 0.7475 0.4920; 0.3393 0.6562 0.7436; 0.4965 0.9152 0.7445; 0.6639 0.0007 0.9994; 0.8326 0.2521 0.0001; 0.6641 0.1694 0.2493; 0.8280 0.4261 0.2510; 0.6579 0.0022 0.4994; 0.8337 0.2526 0.4993; 0.6617 0.1740 0.7488; 0.8260 0.4200 0.7486; 0.6579 0.5012 0.0013; 0.8275 0.7469 0.0074; 0.8284 0.9106 0.2511; 0.6552 0.5021 0.4991; 0.8286 0.7472 0.4945; 0.6616 0.6596 0.7483; 0.8298 0.9144 0.7491", "Be": "0.3356 0.9991 0.5044; 0.4990 0.4176 0.7440; 0.3397 0.4952 0.5074; 0.6645 0.6661 0.2548", "O": "0.9994 0.9947 0.1967; 0.1708 0.2497 0.1975; 0.0024 0.1686 0.4419; 0.1919 0.4239 0.4556; 0.9997 0.9973 0.6931; 0.1668 0.2484 0.6905; 0.0000 0.1660 0.9463; 0.1665 0.4162 0.9356; 0.0041 0.4989 0.1958; 0.1714 0.7498 0.1983; 0.0040 0.6706 0.4423; 0.1908 0.9241 0.4539; 0.0000 0.4997 0.6939; 0.1710 0.7459 0.6936; 0.9988 0.6688 0.9478; 0.1685 0.9167 0.9376; 0.3373 0.9979 0.1902; 0.4990 0.2580 0.1894; 0.3372 0.1443 0.4505; 0.4774 0.4242 0.4462; 0.3363 0.0030 0.6693; 0.4990 0.2728 0.6980; 0.3343 0.1669 0.9374; 0.4989 0.4203 0.9119; 0.3337 0.4997 0.1828; 0.5185 0.7394 0.2052; 0.3347 0.6402 0.4529; 0.4780 0.9231 0.4510; 0.3550 0.4883 0.6763; 0.5010 0.7488 0.6848; 0.3360 0.6674 0.9387; 0.4990 0.9137 0.9393; 0.6637 0.0004 0.1949; 0.8316 0.2561 0.1950; 0.6611 0.1722 0.4440; 0.8318 0.4232 0.4460; 0.6641 0.0046 0.6935; 0.8338 0.2515 0.6931; 0.6645 0.1685 0.9434; 0.8287 0.4204 0.9443; 0.6628 0.5221 0.1982; 0.8102 0.7377 0.2030; 0.6632 0.6660 0.4199; 0.8311 0.9191 0.4454; 0.6440 0.4891 0.6936; 0.8285 0.7454 0.6889; 0.6638 0.6665 0.9396; 0.8315 0.9139 0.9449"}}, "run_times": ["one phase's search with PET-MAD, and its r²SCAN+rVV10 relaxations in our DFT code, 2 runs (96 atoms): 80 to 109 s each on 8 vCPUs (AMD EPYC).", "one phase's r²SCAN+rVV10 relaxations in our DFT code as a clamped film, with starts and steps from PET-MAD (96 atoms): 137 s on 8 vCPUs (Intel Xeon).", "one route's r²SCAN+rVV10 relaxations and elastic bands in our DFT code, with starts and steps from PET-MAD (96 atoms): 615 s on 8 vCPUs (AMD EPYC 9755).", "r²SCAN+rVV10 single points in our DFT code, with a search for lower electronic states and Bader charges (96 atoms): 434 s on 8 vCPUs (AMD EPYC 9755).", "the phases, bands and saddle relaxed again in r²SCAN, in our DFT code, with steps from PET-MAD (96 atoms): 447 s on 8 vCPUs (AMD EPYC 9755).", "r²SCAN single points in our DFT code, with a search for lower electronic states (96 atoms): 129 s on 8 vCPUs (AMD EPYC 9755).", "the phases, bands and saddle relaxed again in PBEsol, in our DFT code, with steps from PET-MAD (96 atoms): 648 s on 8 vCPUs (AMD EPYC 9755).", "PBEsol single points in our DFT code, with a search for lower electronic states (96 atoms): 77 s on 8 vCPUs (AMD EPYC 9755).", "the phases, bands and saddle relaxed again in LDA, in our DFT code, with steps from PET-MAD (96 atoms): 343 s on 8 vCPUs (AMD EPYC 9755).", "LDA single points in our DFT code, with a search for lower electronic states (96 atoms): 70 s on 8 vCPUs (AMD EPYC 9755).", "HSE06 single points in our DFT code, with a search for lower electronic states (96 atoms): 28 s on one H100."]}